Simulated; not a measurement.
{"formula": "Cr2Ni6Pt", "space_group": "C2/m", "property": "electric field gradients and quadrupole couplings", "method": {"name": "r²SCAN", "program": "our DFT code", "known_error": "These runs use our DFT code's usual PAW data, as the ground state did."}, "notes": ["The gradients are for atoms at rest. Vzz is the tensor's principal value of largest size. A coupling is the size of eQVzz/h, for the isotope's tabulated quadrupole moment Q (Stone, IAEA, INDC(NDS)-0833, 2021). A site's number counts its element's sites in the structure's order.", "Spin–orbit coupling is left out, which can move the gradients at and beside Pt. In our tests it moved some heavy elements' by next to nothing, and Bi's in Bi₂Se₃ by over half.", "We haven't compared a gradient at Pt with measurement, so the known error doesn't cover it.", "The gradients are those of the magnetic state, whose order, uneven filling of the orbitals or slight distortion can give a site a gradient or an asymmetry that the structure's symmetry forbids. Where it makes a site's atoms differ, the largest is given. An NQR line leaves out the hyperfine field of that order, which would split it.", "The remaining notes are on the crystal's structure and ground state.", "r²SCAN puts the magnetic metals Cr, Fe and Co too low in energy beside many of their compounds, so one that has been made can seem unstable, most of all where that element is among its competing phases.", "r²SCAN can give a metal moments that are too large, or that the real one lacks, and can choose the wrong order."], "caution": "Some of these results are doubtful; see the notes after them.", "structure": {"cell": {"a": 8.051, "b": 3.582, "c": 7.6, "beta": 108.75}, "sites": [["Cr", "4i", 0.324, 0, 0.7667], ["Ni", "4i", 0.0026, 0, 0.3409], ["Ni", "4i", 0.3369, 0, 0.4498], ["Ni", "4i", 0.3346, 0, 0.1196], ["Pt", "2a", 0, 0, 0]], "relaxed_in": "r²SCAN", "starting_structure": "a calculated one from the Alexandria database"}, "values": {"sites": {"Cr": {"Vzz_1e21_V_per_m2": 1.35, "asymmetry": 0.44, "isotope": "53Cr", "quadrupole_coupling_size_MHz": 4.89, "highest_NQR_line_MHz": 2.52}, "Ni1": {"Vzz_1e21_V_per_m2": 1.28, "asymmetry": 0.37, "isotope": "61Ni", "quadrupole_coupling_size_MHz": 5.01, "highest_NQR_line_MHz": 2.56}, "Ni2": {"Vzz_1e21_V_per_m2": 2.64, "asymmetry": 0.73, "isotope": "61Ni", "quadrupole_coupling_size_MHz": 10.3, "highest_NQR_line_MHz": 5.61}, "Ni3": {"Vzz_1e21_V_per_m2": 0.9, "asymmetry": 0.57, "isotope": "61Ni", "quadrupole_coupling_size_MHz": 3.51, "highest_NQR_line_MHz": 1.85}, "Pt": {"Vzz_1e21_V_per_m2": -11.9, "asymmetry": 0.51, "Vzz_axis": "at 49° to its shortest bond (to Ni)"}}}, "ground_state": {"method": "r²SCAN", "program": "our DFT code", "energy_above_hull_meV_per_atom": 79, "magnetic_order": "antiferromagnetic"}, "notes_on_the_results": {"notes": ["By Löwdin's projections in our DFT code, Pt's d orbitals hold 9.00 electrons, and dxy + dx²−y² − (dxz + dyz)/2 − dz² is −0.02, with z along the axis of Vzz. These counts move charge from anions to cations, so they compare only between sites with like neighbours, and to about 0.03 electron. A positive imbalance makes Vzz more positive, but uneven p orbitals, which aren't counted, often outweigh it.", "The gradient at Pt is what is left of large parts that cancel.", "The gradient at Ni1, Ni2 and Ni3 is less sure than the known error says. In our repeats of gradients over 0.3 × 10²¹ V/m² that passed our other checks, our DFT code's and VASP's sizes differed by over a quarter at 17 of 48 sites of Ni, against 4% of the sites of most other elements.", "At Cr, Ni1, Ni2 and Ni3, a coarser mesh of k-points may change the gradient by up to a quarter, or by 0.04 × 10²¹ V/m² where it is small."]}, "run_times": {"this_property": ["Our DFT code, r²SCAN single point with electric field gradients (18 atoms, 882 k-points, spin-polarised): 2.3 min on 16 vCPUs (Intel Xeon).", "Our DFT code, r²SCAN single point with electric field gradients on a coarser k-mesh as a check (18 atoms, 432 k-points, spin-polarised): 3.6 min on 16 vCPUs (Intel Xeon).", "Our DFT code, r²SCAN single point (18 atoms, 432 k-points, spin-polarised): 5.0 min on 16 vCPUs (AMD EPYC).", "Together these used 2.9 vCPU-hours."]}}